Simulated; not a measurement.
{"formula": "LaCuSe2", "space_group": "P2_1/c", "property": "point defect", "of": {"defect": "Se vacancy", "site": ["Se", "4e", 0.4088, 0.1144, 0.7229]}, "method": {"name": "r²SCAN supercell at one k-point, searched from several starting structures in PBEsol, corrected for its size, and set against HSE06's band edges", "program": "VASP 6.6.1, with our DFT code for the band edges and the permittivity, and pydefect 0.10.1 for the correction", "known_error": "Seven anion vacancies' levels were 0.6 eV from measured ones on average; formation energies were 0.5 eV off for Schottky and Frenkel pairs, nearly all in halides, and a like calculation of neutral oxygen vacancies was 0.8 eV off."}, "notes": ["Only the nearest neighbours are listed, so longer bonds may be left out.", "The remaining notes are on the crystal's structure and ground state.", "r²SCAN puts Cu's and Ag's filled d levels too high, so such a compound's gap is typically 0.6 to 1.1 eV too narrow, and can close."], "caution": "Some of these results are doubtful; see the notes after them.", "structure": {"cell": {"a": 6.853, "b": 7.596, "c": 7.24, "beta": 97.26}, "sites": [["La", "4e", 0.191, 0.0503, 0.2999], ["Cu", "4e", 0.4314, 0.6571, 0.452], ["Se", "4e", 0.0901, 0.7249, 0.4985], ["Se", "4e", 0.4088, 0.1144, 0.7229]], "relaxed_in": "r²SCAN", "starting_structure": "a measured one from the Crystallography Open Database"}, "values": {"host_band_gap_eV": 1.72, "stable_charges": [2, 0], "further_charges_may_be_stable": true, "transition_levels": [{"charges": "+2/0", "above_valence_band_eV": 0.93, "below_conduction_band_eV": 0.8}], "formation_energy_with_fermi_level_at_valence_band_top_eV": {"+2": 1.16, "+1": 2.22, "0": 3.02}, "formation_energy_with_fermi_level_in_mid_gap_eV": 2.88, "growth_for_these_energies": {"favours_the_defect": "most", "chemical_potentials_from_elements_at_0_K_eV": {"Se": -0.61}, "in_equilibrium_with": ["elemental Cu", "solid La₂Se₃ (structure by analogy)"]}, "opposite_growth": {"chemical_potentials_from_elements_at_0_K_eV": {"Se": -0.32}, "in_equilibrium_with": ["solid Cu₃Se₂ from the Materials Project", "solid La₁₀Se₁₉ from the Materials Project"], "adds_to_formation_energy_eV": 0.29}, "capture_of_a_carrier": {"charge_before": 1, "captures": "electron", "zero_phonon_line_eV": 0.93, "relaxation_energy_eV": 0.85, "mean_phonon_energy_meV": null, "huang_rhys_factor": null, "classical_barrier_to_nonradiative_capture_eV": null, "emission_peak_if_radiative_eV": null, "emission_width_at_300_K_eV": null}}, "ground_state": {"method": "r²SCAN", "program": "our DFT code", "energy_above_hull_meV_per_atom": 0, "magnetic_order": "none"}, "notes_on_the_results": {"notes": ["Charges from +2 to 0 were calculated, in a supercell of 48 atoms whose images lie 10.2 Å apart. There, at one mean-value k-point, away from Γ, VASP relaxed eight defect structures with PBEsol, and then, with r²SCAN, the best at each charge that the defect held. A relaxation stops, often at its first step in the second functional, once it is predicted to gain under 4 meV more in the first or 8 meV in the second, and that gain is counted. One that runs out of steps may have up to 50 meV left. The size correction (after Kumagai and Oba) uses a static permittivity of 17 to 21 by axis. Of two sites it is on the one that is lowest at a charge of +2, by 0.06 eV in PBEsol. Its other charges were started only there, and on another site its levels may differ.", "Aligned by the mean electrostatic potential, HSE06's valence-band top lies 0.42 eV below r²SCAN's, and its conduction-band bottom 0.09 eV above r²SCAN's, whose gap is 1.21 eV with the supercell's settings. Unless it is said below, a deep level stays put while those edges move, so its depth changes by that edge's shift.", "The level (+2/0) takes more than one electron at once (negative U), and there the charge +1 lies 0.13 eV higher.", "At a charge of +2, one Cu atom nearby moves 1.4 Å away from the site, and then has 4 Se at 2.38 to 2.51 Å and 1 Cu at 2.78 Å. At a charge of 0, its 3 nearest Cu (at first 2.48 to 2.64 Å away) move by up to 0.4 Å outwards and 0.4 Å inwards.", "At a charge of +1 the defect can capture an electron from the conduction-band bottom, which frees 0.93 eV. The atoms then rearrange, by 17.6 amu^½ Å in mass-weighted distance, and give 0.85 eV to phonons, so the emission peaks at 0.08 eV. Of that relaxation, 0.09 eV is the correction for the cell's size, mostly for the ions' polarisation beyond it. The motion and its forces are only those within the cell. An atom moves by 1.5 Å or more, so that distance is too long if a like site lies nearer. By the forces that set off that motion, the phonons' mean energy is 8 meV, and so the Huang–Rhys factor is 112. That makes the band 0.19 eV wide at half its height in the cold, and 0.50 eV at 300 K. The two states' parabolas cross 0.00 eV up, which is the classical barrier to capture without light. Any error in HSE06's gap passes into these energies. This capture is at the level (+1/0), 0.80 eV above the valence-band top and 0.93 eV below the conduction-band bottom. That isn't among the levels above, since the state at a charge of +1 misses being stable by 0.13 eV where it comes nearest. In that state, with one unpaired electron and 63% of the atoms' spin on one Cu and three La, one Cu atom nearby moves 1.4 Å away from the site, and then has 4 Se at 2.37 to 2.50 Å and 1 Cu at 2.79 Å. One pair of parabolas doesn't describe so long a move, so the phonons' energy, the Huang–Rhys factor and the barrier can't be trusted. By these energies so much of what the capture frees goes to phonons that it would hardly give light, so its peak and width are only for information. In our tests in GaN, this method's emission peaks were 0.15 to 0.9 eV too low.", "Much of the conduction-band bottom lies on La, whose 4f levels r²SCAN misplaces, so the defect's levels are less sure than usual. No run was made at a negative charge, since the search stops where PBEsol shows no level of the defect's own for more electrons, so such a state isn't ruled out.", "A separate search, for the crystal's doping limits, found this defect lower, with a formation energy at the valence-band top of 4.51 eV at a charge of −1 and 6.07 eV at −2, though perhaps on another site. So a stable charge or a level may be missing or wrong here."]}, "run_times": {"this_property": ["Our DFT code, r²SCAN single point (16 atoms, 36 k-points): 19 s on 4 vCPUs (AMD EPYC).", "Our DFT code, HSE06 single point with band energies (16 atoms, 40 k-points, bands at 1 k-point): 4.7 min on 16 vCPUs (AMD EPYC).", "Our DFT code, r²SCAN single point with band energies (16 atoms, 60 k-points, bands at 4 k-points): 26 s on 4 vCPUs (AMD EPYC).", "Our DFT code, r²SCAN DFPT Γ-point phonons, permittivity and Born charges with their ground state (16 atoms, 60 k-points, further k-points of its own for the field's response): 4.2 min on 16 vCPUs (AMD EPYC).", "pydefect, finite-size charge corrections, 8 runs: 2 to 3 s each on 4 vCPUs, summing to 19 s.", "Its runs, timed or not, include those on the perfect crystal, and any on an element, but not those behind its hull of competing phases."]}}